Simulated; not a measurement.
{"formula": "TlPt2Se3", "space_group": "P-3m1", "property": "core-level shift in X-ray photoemission", "of": {"line": "Pt 4f", "reference": "platinum, in space group 225"}, "method": {"name": "r²SCAN without spin–orbit coupling, with a core electron taken out of one atom in a supercell of 72 atoms, and the valence electrons relaxed (ΔSCF). Our own script subtracts the reference crystal's result", "program": "VASP 6.6.1, with our DFT code and pydefect 0.10.1 for a charged supercell's images", "known_error": "In our tests on 31 lines of mostly covalent crystals with a gap and no oxygen or halogen, it missed the measured shifts by 0.3 eV on average, usually too high, and by about 0.9 in diamond, AlN and ZnS, while in ionic oxides most shifts were about 1 eV too high."}, "notes": ["The hole leaves the supercell charged. The screening part includes a correction of +0.11 eV for its periodic images, with the electrons' permittivity of 13.8 to 16.9 that our DFT code gives in r²SCAN.", "Counted from the valence band's top, as the known error's measurements of such crystals are too, a shift tells as much of that top as of the atom's charge. Counted from the Fermi level, as most spectra are, the line would lie higher by up to that top's real distance from the conduction band. The top is r²SCAN's, whose error differs between kinds of state, so a small shift between two crystals with unlike tops may be the functional's.", "The sites of Pt are numbered as the structure lists them, and a value without a site is the mean over its atoms.", "A positive shift is a higher binding energy than the reference's. The initial-state part is from the level's depth in the ground state, and the screening part is positive where the hole is screened less well than in the reference. Satellites, vibrations and surfaces are left out.", "The level's depth is from the crystal's own cell, and the screening part from two runs of the supercell with the same settings, with the hole and without. There the hole's atom is a species of its own, and the others may have softer PAW files.", "The reference was calculated at its measured structure."], "caution": "The crystal's structure or ground state is in some doubt; see the notes after the results.", "structure": {"cell": {"a": 7.465, "c": 6.019}, "sites": [["Tl", "2d", "1/3", "2/3", 0.3448], ["Pt", "1a", 0, 0, 0], ["Pt", "3e", 0.5, 0, 0], ["Se", "6i", 0.1695, 0.8305, 0.7916]], "relaxed_in": "r²SCAN", "starting_structure": "a calculated one from the Materials Project"}, "values": {"binding_energy_from_the_valence_band_top_eV": 72.03, "binding_energy_shift_eV": 0.96, "initial_state_part_eV": -0.05, "screening_part_eV": 1.02, "binding_energy_from_the_valence_band_top_by_site_eV": {"Pt1": 72.5, "Pt2": 71.87}, "binding_energy_shift_by_site_eV": {"Pt1": 1.43, "Pt2": 0.8}, "initial_state_part_by_site_eV": {"Pt1": 0.53, "Pt2": -0.25}, "screening_part_by_site_eV": {"Pt1": 0.91, "Pt2": 1.05}, "counted_from": "the valence band's top", "reference_counted_from": "the Fermi level"}, "ground_state": {"method": "r²SCAN", "program": "our DFT code", "energy_above_hull_meV_per_atom": 0, "magnetic_order": "none"}, "notes_on_the_results": {"notes": ["The remaining notes are on the crystal's structure and ground state.", "Without spin–orbit coupling, a narrow gap in r²SCAN of a compound of Sb, Te, Hg or Tl can be too wide as well as too narrow."]}, "run_times": {"this_property": ["Our DFT code, r²SCAN DFPT permittivity and Born charges with their ground state (12 atoms, 150 k-points, 288-point k-mesh for the density and further k-points of its own for the field's response): 98 s on 16 vCPUs (AMD EPYC).", "pydefect, image-charge correction: 2 s on 4 vCPUs (AMD EPYC).", "Its runs, timed or not, include those on its reference."]}}